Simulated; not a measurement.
{"formula": "Tl2CaCeSe4", "space_group": "P2/m", "property": "spin–orbit splittings at the band edges", "method": {"name": "r²SCAN with spin–orbit coupling", "program": "dft", "known_error": "In our tests on 11 semiconductors with no atom heavier than tellurium, r²SCAN's split-off energies were typically 5% under the measured ones (in Carrier and Wei, arXiv:cond-mat/0403409), while its gaps are usually too narrow, and its spin splittings have had only one test against measurement (Sakano et al., arXiv:1205.3005)."}, "notes": ["The bands, and so the gap, were made self-consistent with spin–orbit coupling, with no atom moved.", "The crystal has an inversion, which with time reversal keeps every level twofold, so no band's spins are split.", "Coordinates of k are in the reciprocal axes of the conventional cell.", "The remaining notes are on the crystal's structure and ground state.", "r²SCAN leaves the 4f electron of trivalent Ce at the Fermi level, which can make an insulator a metal. A partly filled 4f shell has several states in r²SCAN, and a calculation can end in one that is up to 0.1 eV per atom above the lowest.", "The ground state's two gaps alone don't show whether spin–orbit coupling has inverted the bands.", "With spin–orbit coupling a gap in r²SCAN+rVV10 is usually too narrow, unless the bands are inverted, so it needn't be nearer the real one than the gap without."], "caution": "Some of these results are doubtful; see the notes after them.", "structure": {"cell": {"a": 7.247, "b": 4.258, "c": 7.977, "beta": 107.78}, "sites": [["Tl", "1a", 0, 0, 0], ["Tl", "1e", 0.5, 0.5, 0], ["Ca", "1f", 0, 0.5, 0.5], ["Ce", "1g", 0.5, 0, 0.5], ["Se", "2m", 0.2486, 0, 0.7086], ["Se", "2n", 0.2722, 0.5, 0.2908]], "relaxed_in": "r²SCAN+rVV10", "starting_structure": "a calculated one from the Alexandria database"}, "values": {"r²SCAN_gap_without_the_coupling_eV": 0.3, "r²SCAN_gap_with_the_coupling_eV": 0.18, "valence_top_at": "zone-boundary point k = (0, 0, 0.5)", "conduction_bottom_at": "zone-boundary point k = (0.5, 0.5, −0.5)", "valence_spin_splitting_meV": 0, "valence_spin_splitting_coefficient_α_eV_Å": 0, "conduction_spin_splitting_meV": 0, "conduction_spin_splitting_coefficient_α_eV_Å": 0}, "ground_state": {"method": "r²SCAN+rVV10", "program": "dft", "energy_above_hull_meV_per_atom": 23, "magnetic_order": "none"}, "notes_on_the_results": {"notes": ["In so narrow a gap the coupling may have inverted the bands, which this calculation doesn't check.", "Without the coupling, neither edge is a threefold level that lies clear of the other bands, so no split-off energy is given.", "The remaining notes are on the crystal's structure and ground state.", "In r²SCAN+rVV10, a gap as narrow as this crystal's is often half the real one, or less.", "Its Ce comes out tetravalent, with no moment, which is doubtful in a compound without N, O, F or Cl: in our tests Ce was trivalent in all 30 such compounds that had a gap and a measured structure, though most of their formulas ask for that. So the real crystal, if it exists, may have moments on Ce, and then a narrower gap or none, whatever the method's usual error."]}, "run_times": {"this_property": ["r²SCAN single point, 2 runs (8 atoms): 8 s (36 k-points) and 23 s (168 k-points) on 4 vCPUs (Intel Xeon).", "r²SCAN single point with band energies (8 atoms, 100 k-points, bands at 170 k-points): 10 s on 16 vCPUs (Intel Xeon).", "r²SCAN single point with band energies, 2 runs (8 atoms, 100 k-points): 18 s (bands at 10 k-points) and 32 s (bands at 60 k-points) on 4 vCPUs (Intel Xeon).", "r²SCAN+SOC single point with band energies (8 atoms, 72 k-points, with a search for the band edges over many further k-points): 9 s on 16 vCPUs (AMD EPYC).", "Together these used 10 vCPU-minutes."]}}